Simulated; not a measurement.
{"formula": "Sc4FeCo", "space_group": "P4/mmm", "property": "plasma frequency and Fermi velocity", "method": {"name": "r²SCAN", "program": "The DFT code and BoltzTraP2 26.3.1", "known_error": "In our tests on 28 metals, its plasma frequencies missed the measured ones by 13% in the median and were mostly too high, most of all in the magnets Fe and FeSn, at 1.7 and 2.6 times the measured."}, "notes": ["BoltzTraP2 interpolated the bands from 429 irreducible k-points. The sums over the Fermi surface are at 300 K, without spin–orbit coupling. The plasma frequency is Drude's, unscreened. All electrons are taken to have one mean free path λ, which isn't calculated. Correlations that make electrons heavier are left out.", "These are the figures of the magnetic order that is given, and can change much with that order.", "The remaining notes are on the crystal's structure and ground state.", "r²SCAN puts the magnetic metals Cr, Fe and Co too low in energy beside many of their compounds, so one that has been made can seem unstable, most of all where that element is among its competing phases.", "r²SCAN can give a metal moments that are too large, or that the real one lacks, and can choose the wrong order."], "structure": {"cell": {"a": 3.194, "c": 11.423}, "sites": [["Sc", "2g", 0, 0, 0.3677], ["Sc", "2h", 0.5, 0.5, 0.1347], ["Fe", "1a", 0, 0, 0], ["Co", "1d", 0.5, 0.5, 0.5]], "relaxed_in": "r²SCAN", "starting_structure": "a calculated one from the Alexandria database"}, "values": {"plasma_frequency_eV": 3.43, "rms_fermi_velocity_1e5_m_per_s": 3.65, "resistivity_times_mean_free_path_1e-16_ohm_m2": 17.0, "lowest_plasma_frequency_eV": 3.07, "highest_plasma_frequency_eV": 3.59, "resistivity_times_mean_free_path_along_best_axis_1e-16_ohm_m2": 14.1, "resistivity_times_mean_free_path_along_worst_axis_1e-16_ohm_m2": 28.2, "spin_polarisation_of_current_percent": 76}, "ground_state": {"method": "r²SCAN", "program": "dft", "energy_above_hull_meV_per_atom": 45, "magnetic_order": "ferromagnetic"}, "notes_on_the_results": {"notes": ["The plasma frequency is 3.59 eV in the ab plane and 3.07 along c, with a root mean square of 3.43.", "The resistivity times λ is 14.1 × 10⁻¹⁶ Ω m² in the ab plane and 28.2 along c, with a harmonic mean of 17.0.", "The mean plasma frequency is 3.21 eV for the majority spin and 1.19 eV for the minority spin, which add in squares. In these sums the two spins have 0.42 and 0.24 states per eV and atom, with root-mean-square velocities of 4.27 and 2.12 × 10⁵ m/s. With one relaxation time, the current's spin polarisation is 76%, in favour of the majority spin."]}, "run_times": {"this_property": ["r²SCAN single point with band energies, 5 runs (6 atoms, 1,024 k-points, spin-polarised): from 14 s (bands at 180 k-points) to 23 s (bands at 320 k-points) on 16 vCPUs (AMD EPYC), summing to 91 s.", "BoltzTraP2, band interpolation and Boltzmann transport, 3 runs (6 atoms, 13 bands): from 10 s (429 irreducible k-points) to 13 s (180 irreducible k-points) on 4 vCPUs (Intel Xeon), summing to 35 s.", "Together these used 27 vCPU-minutes."]}}